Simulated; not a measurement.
{"material": "Nb4CuSi", "space_group": "P4/mcc (124)", "method": "Plane-wave PAW DFT in our DFT code, on a perfect, fully ordered crystal, which may really be disordered, or stable only at another pressure or temperature. The main method, r²SCAN, relaxed it at 0 K within its space group, and searched its primitive cell for a lower electronic or magnetic state. Its Fermi surface is in r²SCAN, PBEsol, LAK (the meta-GGA of Lebeda, Aschebrock and Kümmel), HSE06 and r²SCAN with spin–orbit coupling, all from that structure and any moments, with no further search. Spin–orbit coupling is left out unless it's named. The interpolated bands were cut into sheets at a row of energies, for a thermal mean at 295 K, and Chambers's formula was summed over the electrons' semiclassical orbits on them, without magnetic breakdown. Except in any section on phonons, the scattering isn't calculated. Every state is assumed to have either the same mean free path λ or the same relaxation time, whose size then cancels from the weak-field Hall coefficient. In r²SCAN, PBEsol, LAK, HSE06 and r²SCAN with spin–orbit coupling the sheets are the program's coarser ones, since the run with the usual ones failed. The Hall tensors for assumed scattering in r²SCAN, PBEsol, LAK, HSE06 and r²SCAN with spin–orbit coupling, at 295 K, and any bands' parts of them, come instead from further runs, in which our own code summed the weak-field limit of Chambers's formula over the sheets' triangles, with no orbits. Those sheets were cut at the usual accuracy.", "definitions": "The Hall tensor R is that of E = (R B) × J, and is negative for electrons. Its mean is a third of its trace. The Hall density is 1/|eR|, from that mean, and counts the carriers only for a single round pocket. ρλ is the resistivity times an equal path, and its mean is that of the mean conductivity. The Hall mobility is the size of the mean R over the mean resistivity, so in an anisotropic metal it mixes directions. It's left out where the anisotropy is extreme, or puts it above the mobility for every choice of axes. The ballistic conductance is per area of the named plane. x lies along a, y in the plane of a and b, and z at right angles to both.", "tests": "Our tests, as shares of a Hall tensor's largest component (or of 0.5e-10 m³/C, if that is more), for assumed scattering: in the main method, finer meshes and sheets moved about 4,000 metals' tensors at 0 K by a median 0.3%, about one in 100 by over 10%, and the worst by 56%. Our own sum over the triangles stands in for the orbits where the usual sheets failed, where ρλ differs over tenfold between directions, or where the tensors at 0 and 295 K lie very far apart. In PBEsol, VASP with BoltzTraP2 repeated 131 cells of up to 8 atoms within a median 2.5% for equal paths and 5% for equal times, though a tenth were over about 20% off, and the worst 73%. The finer settings moved the mean transverse magnetoresistance at 100 T nm by a median 0.3% of itself and up to 20%, where it's over 0.001%. HSE06's k-mesh is twice as coarse as the others', and neither it nor the phonons' meshes were tested.", "lab_check": "Our Hall coefficients missed their lab check, which was fixed beforehand for equal paths. In 15 nonmagnetic compounds at room temperature, two of them silicides and none an aluminide, the main method's differed from the measured ones by a median 59%, with one sign wrong, and 5 of 14 elements' signs were wrong too. For equal times the compounds' differed by 57%, with no sign wrong. With the phonons' own scattering they differed by 39%, with no sign wrong, in the 14 that gave a value. Most of the measurements are of films or were read off figures, and three doubtful ones were left out. Other studies of three of our worst misses, which we looked for only afterwards, differ from those used by up to tenfold and lie nearer to ours, so these figures may overstate our errors up to twofold.", "series": ["Crystals in P4/mcc with 8 Nb, 2 Si and 2 X in the primitive cell: Hall coefficients"], "doubts": ["Some of these results are doubtful; see the notes after them."], "with_the_phonons'_scattering": "Its phonons weren't calculated, so its stability is unchecked too.", "Hall_coefficient_at_295_K_for_assumed_scattering_1e-10_m3_C": {"r²SCAN": {"equal_mean_free_paths": {"field along a": -1.31, "field along c": 2.89, "mean": 0.091}, "equal_relaxation_times": {"field along a": -2.92, "field along c": 0.659, "mean": -1.73}}, "PBEsol": {"equal_mean_free_paths": {"field along a": -0.306, "field along c": 2.91, "mean": 0.765}, "equal_relaxation_times": {"field along a": -2.26, "field along c": 0.967, "mean": -1.18}}, "LAK": {"equal_mean_free_paths": {"field along a": -1.93, "field along c": 3.53, "mean": -0.112}, "equal_relaxation_times": {"field along a": -3.26, "field along c": 0.648, "mean": -1.96}}, "HSE06": {"equal_mean_free_paths": {"field along a": -2.31, "field along c": 3.25, "mean": -0.456}, "equal_relaxation_times": {"field along a": -2.96, "field along c": 1.03, "mean": -1.63}}, "r²SCAN with spin–orbit coupling": {"equal_mean_free_paths": {"field along a": -1.33, "field along c": 3.1, "mean": 0.149}, "equal_relaxation_times": {"field along a": -2.85, "field along c": 0.827, "mean": -1.63}}}, "its_mean_for_equal_paths": {"sign": "The methods disagree on its sign.", "range_across_methods_1e-10_m3_C": 1.22, "as_percent_of_their_mean_size": 390.0, "equal_times_give_the_opposite_sign_in": ["r²SCAN", "PBEsol", "r²SCAN with spin–orbit coupling"]}, "from_that_mean": {"HSE06": {"sign": "as of electrons", "Hall_density_1e22_per_cm3": 13.7, "Hall_density_per_atom": 2.21, "Hall_mobility_for_each_nm_of_path_cm2_V_s": 0.325}}, "by_band_in_r²SCAN_for_equal_paths": {"about": "The bands near the Fermi level, upwards in energy, but for those with next to no part. Two that a screw axis sticks together on a face of the zone count as one.", "bands": [{"percent_of_the_conductivity": 0.5, "part_of_the_mean_Hall_coefficient_1e-10_m3_C": 0.164}, {"percent_of_the_conductivity": 12.4, "part_of_the_mean_Hall_coefficient_1e-10_m3_C": 1.9}, {"percent_of_the_conductivity": 45.2, "part_of_the_mean_Hall_coefficient_1e-10_m3_C": 0.347}, {"percent_of_the_conductivity": 24.7, "part_of_the_mean_Hall_coefficient_1e-10_m3_C": -0.219}, {"percent_of_the_conductivity": 12.3, "part_of_the_mean_Hall_coefficient_1e-10_m3_C": -1.25}, {"percent_of_the_conductivity": 5.0, "part_of_the_mean_Hall_coefficient_1e-10_m3_C": -0.855}]}, "magnetoresistance": {"about": "The rise of the resistivity in a field, in % and to no finer than 0.001, for equal paths. It depends only on the field times the path. A mean is over fields and currents along x, y and z. These values have no lab check.", "transverse_mean": {"r²SCAN": {"100 T nm": 3.6, "1000 T nm": 62.0}, "PBEsol": {"100 T nm": 3.9, "1000 T nm": 69.0}, "LAK": {"100 T nm": 3.1, "1000 T nm": 56.0}, "HSE06": {"100 T nm": 3.1, "1000 T nm": 56.0}, "r²SCAN with spin–orbit coupling": {"100 T nm": 3.2, "1000 T nm": 60.0}}, "longitudinal_mean": {"r²SCAN": {"100 T nm": 1.2, "1000 T nm": 18.0}, "PBEsol": {"100 T nm": 1.5, "1000 T nm": 21.0}, "LAK": {"100 T nm": 1.1, "1000 T nm": 16.0}, "HSE06": {"100 T nm": 1.1, "1000 T nm": 18.0}, "r²SCAN with spin–orbit coupling": {"100 T nm": 1.1, "1000 T nm": 17.0}}, "in_r²SCAN_at_100_T_nm": {"field along x": {"current along x": 1.6, "current along y": 6.1, "current along z": 2.0}, "field along y": {"current along x": 6.1, "current along y": 1.6, "current along z": 2.0}, "field along z": {"current along x": 2.6, "current along y": 2.6, "current along z": 0.48}}}, "Fermi_surface": {"r²SCAN": {"rho_lambda_1e-16_ohm_m2": {"along a": 18.8, "along c": 9.23, "mean": 14.0}, "mean_speed_1e5_m_s": 2.91, "ballistic_conductance_1e15_S_m2": {"(001)": 0.673, "(100)": 0.413, "(110)": 0.428, "(101)": 0.615, "(111)": 0.582}}, "PBEsol": {"rho_lambda_1e-16_ohm_m2": {"along a": 18.9, "along c": 9.41, "mean": 14.1}, "mean_speed_1e5_m_s": 2.69, "ballistic_conductance_1e15_S_m2": {"(001)": 0.666, "(100)": 0.414, "(110)": 0.426, "(101)": 0.604, "(111)": 0.571}}, "LAK": {"rho_lambda_1e-16_ohm_m2": {"along a": 18.7, "along c": 9.02, "mean": 13.8}, "mean_speed_1e5_m_s": 3.02, "ballistic_conductance_1e15_S_m2": {"(001)": 0.682, "(100)": 0.414, "(110)": 0.431, "(101)": 0.626, "(111)": 0.595}}, "HSE06": {"rho_lambda_1e-16_ohm_m2": {"along a": 18.8, "along c": 9.27, "mean": 14.0}, "mean_speed_1e5_m_s": 3.58, "ballistic_conductance_1e15_S_m2": {"(001)": 0.662, "(100)": 0.409, "(110)": 0.423, "(101)": 0.614, "(111)": 0.584}}, "r²SCAN with spin–orbit coupling": {"rho_lambda_1e-16_ohm_m2": {"along a": 19.4, "along c": 9.33, "mean": 14.3}, "mean_speed_1e5_m_s": 2.86, "ballistic_conductance_1e15_S_m2": {"(001)": 0.663, "(100)": 0.402, "(110)": 0.417, "(101)": 0.604, "(111)": 0.572}}}, "at_0_K": {"Hall_coefficient_1e-10_m3_C": {"r²SCAN": {"equal_mean_free_paths": {"field along a": -3.07, "field along c": 2.25, "mean": -1.3}, "equal_relaxation_times": {"field along a": -3.48, "field along c": -0.186, "mean": -2.38}}}, "largest_change_of_a_component_with_finer_meshes_and_sheets_in_r²SCAN": {"equal_mean_free_paths": {"1e-10_m3_C": 0.002, "percent_of_the_largest_component": 0.1}, "equal_relaxation_times": {"1e-10_m3_C": 0.007, "percent_of_the_largest_component": 0.2}}}, "copper_calculated_likewise": {"Hall_coefficient_at_295_K_1e-10_m3_C": {"with_the_phonons'_scattering": {"r²SCAN": -0.399, "PBEsol": -0.389, "RPBE": -0.477}, "equal_mean_free_paths": {"r²SCAN": -0.357, "PBEsol": -0.358, "LAK": -0.35, "HSE06": -0.375}, "equal_relaxation_times": {"r²SCAN": -0.452, "PBEsol": -0.453, "LAK": -0.444, "HSE06": -0.472}}, "transverse_magnetoresistance_at_100_T_nm_percent": {"r²SCAN": 0.027, "PBEsol": 0.027, "LAK": 0.027, "HSE06": 0.028}}, "structure_in_r²SCAN": {"conventional_cell": {"lengths_A": [6.21, 6.21, 5.0278], "angles_deg": [90.0, 90.0, 90.0]}, "primitive_vectors_A": [[6.21, 0.0, 0.0], [0.0, 6.21, 0.0], [0.0, 0.0, 5.0278]], "fractional_sites": [["Nb", 0.159, 0.3416, 0.0], ["Nb", 0.841, 0.6584, 0.0], ["Nb", 0.6584, 0.159, 0.0], ["Nb", 0.3416, 0.841, 0.0], ["Nb", 0.841, 0.3416, 0.5], ["Nb", 0.159, 0.6584, 0.5], ["Nb", 0.3416, 0.159, 0.5], ["Nb", 0.6584, 0.841, 0.5], ["Cu", 0.0, 0.0, 0.25], ["Cu", 0.0, 0.0, 0.75], ["Si", 0.5, 0.5, 0.25], ["Si", 0.5, 0.5, 0.75]]}, "notes_on_the_results": {"doubts": ["In HSE06 the program warned of a possible lower state, with a gap or unpaired spins, though true metals can get that warning too. None was searched for.", "The mean Hall coefficient's sign depends on the scattering: r²SCAN's for equal paths is the opposite of that for equal times, and so may be wrong.", "In r²SCAN its bands' parts of the mean Hall coefficient for equal paths nearly cancel, so unequal scattering could change even its sign.", "In r²SCAN its ρλ differs 2-fold between directions, so a polycrystal's Hall coefficient can lie far from this mean."]}, "run_times": ["r²SCAN relaxation of the crystal, with a search for lower electronic states, in our DFT code (12 atoms): 75 s on 32 vCPUs (AMD EPYC).", "r²SCAN Fermi sheets at 295 K, with their orbits in a magnetic field, in our DFT code, in which at least one calculation stopped for want of memory: 99 s on 16 vCPUs (Intel Xeon).", "r²SCAN Fermi sheets at 295 K, with their orbits in a magnetic field, in our DFT code (12 atoms): 70 s on 16 vCPUs (Intel Xeon).", "r²SCAN Fermi sheets at 0 K, with their orbits in a magnetic field, in our DFT code, 2 runs (12 atoms): 48 to 58 s each on 16 vCPUs (AMD EPYC, AMD EPYC 9755).", "PBEsol Fermi sheets at 295 K, with their orbits in a magnetic field, in our DFT code, in which at least one calculation stopped for want of memory: 92 s on 16 vCPUs (AMD EPYC).", "PBEsol Fermi sheets at 295 K, with their orbits in a magnetic field, in our DFT code (12 atoms): 64 s on 16 vCPUs (Intel Xeon).", "LAK Fermi sheets at 295 K, with their orbits in a magnetic field, in our DFT code, in which at least one calculation stopped for want of memory: 217 s on 16 vCPUs (Intel Xeon).", "LAK Fermi sheets at 295 K, with their orbits in a magnetic field, in our DFT code (12 atoms): 50 s on 16 vCPUs (AMD EPYC).", "HSE06 Fermi sheets at 295 K, with their orbits in a magnetic field, in our DFT code, in which at least one calculation stopped for want of memory: 391 s on 16 vCPUs (Intel Xeon).", "HSE06 Fermi sheets at 295 K, with their orbits in a magnetic field, in our DFT code (12 atoms): 157 s on 16 vCPUs (Intel Xeon).", "r²SCAN with spin–orbit coupling Fermi sheets at 295 K, with their orbits in a magnetic field, in our DFT code, in which at least one calculation stopped for want of memory: 316 s on 16 vCPUs (Intel Xeon).", "r²SCAN with spin–orbit coupling Fermi sheets at 295 K, with their orbits in a magnetic field, in our DFT code (12 atoms): 155 s on 16 vCPUs (AMD EPYC 9755).", "r²SCAN Fermi sheets at 295 K, for the sum over their triangles, in our DFT code (12 atoms): 306 s on 16 vCPUs (AMD EPYC).", "PBEsol Fermi sheets at 295 K, for the sum over their triangles, in our DFT code (12 atoms): 247 s on 16 vCPUs (Intel Xeon).", "LAK Fermi sheets at 295 K, for the sum over their triangles, in our DFT code (12 atoms): 1,054 s on 16 vCPUs (Intel Xeon).", "HSE06 Fermi sheets at 295 K, for the sum over their triangles, in our DFT code (12 atoms): 1,013 s on 16 vCPUs (Intel Xeon).", "r²SCAN with spin–orbit coupling Fermi sheets at 295 K, for the sum over their triangles, in our DFT code, in which at least one calculation stopped for want of memory: 91 s on 16 vCPUs (AMD EPYC).", "r²SCAN with spin–orbit coupling Fermi sheets at 295 K, for the sum over their triangles, in our DFT code (12 atoms): 654 s on 32 vCPUs (AMD EPYC)."]}